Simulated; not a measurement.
{"series": "Ions by the loss of O from WO2(OMe)ₙ, in the gas", "what_changes": "the number of OMe ligands, n", "about": "These values are gathered from the members' own records, and the series may have further members that aren't given here. A pair of members is compared in the methods that have both. The methods disagree on it if two put it in opposite orders, each by more than any stated margin, and it's otherwise too close to tell if one is within that margin. Signs are counted likewise. A percentage is null where the mean size is within the margin. Agreement between methods doesn't show that they're right.", "quantities": [{"quantity": "the threshold at 0 K of dissociative attachment, with the electron on what is lost, in eV", "methods_and_checks": ["A threshold is the least energy that an electron has to bring for the parts at rest, with no barrier or resonance calculated, and a negative one means that the step gives out energy. Single points in PySCF, in a triple-zeta basis with diffuse functions (quadruple zeta for CCSD(T)), on ωB97X-D3(BJ) structures, with a shared spin–orbit shift and, unless the value is vertical, zero-point energy. A member may never have been made. Each ion has the lowest form that any start reached. Other isomers weren't searched for, and may lie lower. Thresholds of attachment aren't checked against measurements."], "members": [{"member": "e⁻ + WO2 → WO + O⁻", "note": "The methods disagree on the spin of WO: the singlet is lower in r²SCAN-D4, by up to 0.03 eV. The relaxed WO is taken as the triplet in every method. In ωB97M-V, WO2 is a mixture of spins (⟨S²⟩ is 0.44, against 0.00 for a pure singlet), and no energy is corrected for that.", "ωB97M-V": 5.09, "PBE0-D3(BJ)": 5.38, "r²SCAN-D4": 5.84, "B2GP-PLYP-D3(BJ)": 5.51, "CCSD(T)": 5.32}, {"member": "e⁻ + WO2(OMe) → WO(OMe) + O⁻", "ωB97M-V": 5.67, "PBE0-D3(BJ)": 5.69, "r²SCAN-D4": 5.95, "B2GP-PLYP-D3(BJ)": 6.05, "CCSD(T)": 5.84}, {"member": "e⁻ + WO2(OMe)2 → WO(OMe)2 + O⁻", "ωB97M-V": 5.29, "PBE0-D3(BJ)": 5.56, "r²SCAN-D4": 5.81, "B2GP-PLYP-D3(BJ)": 5.69, "CCSD(T)": 5.5}], "agreement": {"margin": 0.05, "all methods": {"on_each_member's_sign": {"agree": 3, "disagree": 0}, "on_each_pair's_order": {"agree": 2, "disagree": 0, "too_close_to_tell": 1}}, "PBE0-D3(BJ) against ωB97M-V": {"on_each_member's_sign": {"agree": 3, "disagree": 0}, "on_each_pair's_order": {"agree": 3, "disagree": 0}, "mean_difference": 0.193, "mean_absolute_difference_as_percent_of_the_mean_size": 3.6, "mean_absolute_difference_in_changes_between_members_as_percent_of_their_mean_size": 46.6}, "r²SCAN-D4 against ωB97M-V": {"on_each_member's_sign": {"agree": 3, "disagree": 0}, "on_each_pair's_order": {"agree": 2, "disagree": 0, "too_close_to_tell": 1}, "mean_difference": 0.517, "mean_absolute_difference_as_percent_of_the_mean_size": 9.7, "mean_absolute_difference_in_changes_between_members_as_percent_of_their_mean_size": 81.0}, "B2GP-PLYP-D3(BJ) against ωB97M-V": {"on_each_member's_sign": {"agree": 3, "disagree": 0}, "on_each_pair's_order": {"agree": 3, "disagree": 0}, "mean_difference": 0.4, "mean_absolute_difference_as_percent_of_the_mean_size": 7.5, "mean_absolute_difference_in_changes_between_members_as_percent_of_their_mean_size": 6.9}, "CCSD(T) against ωB97M-V": {"on_each_member's_sign": {"agree": 3, "disagree": 0}, "on_each_pair's_order": {"agree": 3, "disagree": 0}, "mean_difference": 0.203, "mean_absolute_difference_as_percent_of_the_mean_size": 3.8, "mean_absolute_difference_in_changes_between_members_as_percent_of_their_mean_size": 10.3}}}, {"quantity": "the threshold at 0 K of dissociative ionisation, in eV", "methods_and_checks": ["A threshold is the least energy that an electron has to bring for the parts at rest, with no barrier or resonance calculated, and a negative one means that the step gives out energy. Single points in PySCF, in a triple-zeta basis with diffuse functions (quadruple zeta for CCSD(T)), on ωB97X-D3(BJ) structures, with a shared spin–orbit shift and, unless the value is vertical, zero-point energy. A member may never have been made. Each ion has the lowest form that any start reached. Other isomers weren't searched for, and may lie lower. The check that follows covers only the members that are marked as within it. On 16 measured thresholds of dissociative ionisation (of halomethanes, three hydrides and three carbonyls), ωB97M-V is off by a mean of 0.25 eV (2.1%), which passes the limit of 3% that was set beforehand, as do its trends."], "members": [{"member": "e⁻ + WO2 → WO⁺ + O + 2 e⁻", "note": "CCSD(T) is unsure, since its triples move it by 0.71 eV for this value. In ωB97M-V, WO2 is a mixture of spins (⟨S²⟩ is 0.44, against 0.00 for a pure singlet), and no energy is corrected for that.", "ωB97M-V": 14.63, "PBE0-D3(BJ)": 14.49, "r²SCAN-D4": 14.91, "B2GP-PLYP-D3(BJ)": 14.77, "CCSD(T)": 14.68}, {"member": "e⁻ + WO2(OMe) → WO(OMe)⁺ + O + 2 e⁻", "note": "The singlet of WO(OMe)⁺ lies too close to its triplet to be sure of its spin.", "ωB97M-V": 14.88, "PBE0-D3(BJ)": 14.8, "r²SCAN-D4": 15.06, "B2GP-PLYP-D3(BJ)": 14.98, "CCSD(T)": 14.97}, {"member": "e⁻ + WO2(OMe)2 → WO(OMe)2⁺ + O + 2 e⁻", "ωB97M-V": 14.09, "PBE0-D3(BJ)": 14.05, "r²SCAN-D4": 14.29, "B2GP-PLYP-D3(BJ)": 14.21, "CCSD(T)": 14.17}], "agreement": {"margin": 0.05, "all methods": {"on_each_member's_sign": {"agree": 3, "disagree": 0}, "on_each_pair's_order": {"agree": 3, "disagree": 0}}, "PBE0-D3(BJ) against ωB97M-V": {"on_each_member's_sign": {"agree": 3, "disagree": 0}, "on_each_pair's_order": {"agree": 3, "disagree": 0}, "mean_difference": -0.0867, "mean_absolute_difference_as_percent_of_the_mean_size": 0.6, "mean_absolute_difference_in_changes_between_members_as_percent_of_their_mean_size": 12.7}, "r²SCAN-D4 against ωB97M-V": {"on_each_member's_sign": {"agree": 3, "disagree": 0}, "on_each_pair's_order": {"agree": 3, "disagree": 0}, "mean_difference": 0.22, "mean_absolute_difference_as_percent_of_the_mean_size": 1.5, "mean_absolute_difference_in_changes_between_members_as_percent_of_their_mean_size": 12.7}, "B2GP-PLYP-D3(BJ) against ωB97M-V": {"on_each_member's_sign": {"agree": 3, "disagree": 0}, "on_each_pair's_order": {"agree": 3, "disagree": 0}, "mean_difference": 0.12, "mean_absolute_difference_as_percent_of_the_mean_size": 0.8, "mean_absolute_difference_in_changes_between_members_as_percent_of_their_mean_size": 5.1}, "CCSD(T) against ωB97M-V": {"on_each_member's_sign": {"agree": 3, "disagree": 0}, "on_each_pair's_order": {"agree": 3, "disagree": 0}, "mean_difference": 0.0733, "mean_absolute_difference_as_percent_of_the_mean_size": 0.5, "mean_absolute_difference_in_changes_between_members_as_percent_of_their_mean_size": 5.1}}}, {"quantity": "the threshold at 0 K of dissociative attachment, with the electron on what remains, in eV", "methods_and_checks": ["A threshold is the least energy that an electron has to bring for the parts at rest, with no barrier or resonance calculated, and a negative one means that the step gives out energy. Single points in PySCF, in a triple-zeta basis with diffuse functions (quadruple zeta for CCSD(T)), on ωB97X-D3(BJ) structures, with a shared spin–orbit shift and, unless the value is vertical, zero-point energy. A member may never have been made. Each ion has the lowest form that any start reached. Other isomers weren't searched for, and may lie lower. Thresholds of attachment aren't checked against measurements."], "members": [{"member": "e⁻ + WO2 → WO⁻ + O", "note": "In ωB97M-V, WO2 is a mixture of spins (⟨S²⟩ is 0.44, against 0.00 for a pure singlet), and no energy is corrected for that.", "ωB97M-V": 5.57, "PBE0-D3(BJ)": 5.7, "r²SCAN-D4": 6.16, "B2GP-PLYP-D3(BJ)": 6.05, "CCSD(T)": 5.78}, {"member": "e⁻ + WO2(OMe) → WO(OMe)⁻ + O", "note": "The methods disagree on the spin of WO(OMe)⁻: the singlet is lower in r²SCAN-D4, by up to 0.06 eV. The relaxed WO(OMe)⁻ is taken as the triplet in every method.", "ωB97M-V": 5.62, "PBE0-D3(BJ)": 5.84, "r²SCAN-D4": 6.37, "B2GP-PLYP-D3(BJ)": 6.04, "CCSD(T)": 5.79}, {"member": "e⁻ + WO2(OMe)2 → WO(OMe)2⁻ + O", "ωB97M-V": 6.27, "PBE0-D3(BJ)": 6.42, "r²SCAN-D4": 6.81, "B2GP-PLYP-D3(BJ)": 6.68, "CCSD(T)": 6.39}], "agreement": {"margin": 0.05, "all methods": {"on_each_member's_sign": {"agree": 3, "disagree": 0}, "on_each_pair's_order": {"agree": 2, "disagree": 0, "too_close_to_tell": 1}}, "PBE0-D3(BJ) against ωB97M-V": {"on_each_member's_sign": {"agree": 3, "disagree": 0}, "on_each_pair's_order": {"agree": 2, "disagree": 0, "too_close_to_tell": 1}, "mean_difference": 0.167, "mean_absolute_difference_as_percent_of_the_mean_size": 2.9, "mean_absolute_difference_in_changes_between_members_as_percent_of_their_mean_size": 12.9}, "r²SCAN-D4 against ωB97M-V": {"on_each_member's_sign": {"agree": 3, "disagree": 0}, "on_each_pair's_order": {"agree": 2, "disagree": 0, "too_close_to_tell": 1}, "mean_difference": 0.627, "mean_absolute_difference_as_percent_of_the_mean_size": 10.8, "mean_absolute_difference_in_changes_between_members_as_percent_of_their_mean_size": 30.0}, "B2GP-PLYP-D3(BJ) against ωB97M-V": {"on_each_member's_sign": {"agree": 3, "disagree": 0}, "on_each_pair's_order": {"agree": 2, "disagree": 0, "too_close_to_tell": 1}, "mean_difference": 0.437, "mean_absolute_difference_as_percent_of_the_mean_size": 7.5, "mean_absolute_difference_in_changes_between_members_as_percent_of_their_mean_size": 10.0}, "CCSD(T) against ωB97M-V": {"on_each_member's_sign": {"agree": 3, "disagree": 0}, "on_each_pair's_order": {"agree": 2, "disagree": 0, "too_close_to_tell": 1}, "mean_difference": 0.167, "mean_absolute_difference_as_percent_of_the_mean_size": 2.9, "mean_absolute_difference_in_changes_between_members_as_percent_of_their_mean_size": 12.9}}}]}